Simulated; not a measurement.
{"formula": "GdMgPd", "space_group": "P-62m", "property": "optical response and colour of a metal", "method": {"name": "r²SCAN", "program": "dft", "known_error": "In our tests on 21 metals, its reflectance near 633 nm missed the measured one by 4 percentage points in the median, but by 19 to 28 in copper, TiN and AuAl₂, and in an earlier test by 38 in VN."}, "notes": ["The spectrum is that of independent particles, without local fields or spin–orbit coupling. The free electrons' damping isn't calculated, but taken as 0.1 eV. The transitions between bands are smeared by 0.1 eV, and their lifetimes, which would smooth peaks and dips, are left out.", "A reflectance is a flat surface's at normal incidence, and the colour is that of its mirror reflection in daylight. They and ε are means over polarisations. The film is free-standing and has that mean ε, and the sunlight is AM1.5G. The sphere is far smaller than the wavelength, and a value for a range is a mean over photon energy. The dip is the lowest clear local minimum from 390 to 750 nm, and its place is only rough.", "These are the figures of the magnetic order that is given, and can change much with that order. The plasma energy and colour can be far off if the moments are false. r²SCAN misplaces the f levels of Gd, so the transitions from or to them are unreliable.", "The lowest plasmon is taken as the first energy at which ε₁ rises through zero with an ε₂ under 2, or under 5 if that zero is sharp. The strongest peak of energy loss can lie far higher. Over 8 eV ε₁ often grazes zero, so the plasmon can be many eV wide, and another zero could have counted. Its energy hasn't been tested against measurement.", "The remaining notes are on the crystal's structure and ground state.", "r²SCAN can choose the wrong magnetic order in a metal."], "caution": "The crystal's structure or ground state is in some doubt; see the notes after the results.", "structure": {"cell": {"a": 7.497, "c": 4.071}, "sites": [["Gd", "3f", 0.4144, 0, 0], ["Mg", "3g", 0.7587, 0, 0.5], ["Pd", "1a", 0, 0, 0], ["Pd", "2d", "1/3", "2/3", 0.5]], "relaxed_in": "r²SCAN", "starting_structure": "a measured one from the Crystallography Open Database"}, "values": {"unscreened_plasma_energy_of_free_electrons_eV": 3.34, "least_unscreened_plasma_energy_over_polarisations_eV": 2.84, "polarisation_of_plasmon_and_onset": "along c", "lowest_plasmon_eV": 11.42, "interband_onset_eV": null, "reflectance_percent": {"450 nm": 44, "550 nm": 60, "633 nm": 64, "650 nm": 64}, "permittivity_at_633_nm": {"ε1": -9.4, "ε2": 15}, "dip_in_reflectance": {"wavelength_nm": 410, "reflectance_percent": 42}, "interband_ε2": {"0.5 eV": 85, "0.75 eV": 57, "1 eV": 35, "1.25 eV": 26, "1.5 eV": 22, "2 eV": 14, "3 eV": 8.5, "5 eV": 5.6}, "plasmonic_quality_−ε1/ε2_at_633_nm": 0.61, "colour_CIELAB": {"L*": 81, "a*": 0, "b*": 13, "C*": 13}, "sunlight_absorbed_by_an_opaque_piece_percent": 37, "daylight_through_a_10_nm_film_percent": 35, "width_of_hyperbolic_range_eV": 0.0, "absorption_of_a_small_sphere_in_water_um2_per_um3": {"400 to 700 nm": 25, "700 to 1350 nm": 5.5}, "mean_interband_ε2_from_800_to_2500_nm": 40}, "ground_state": {"method": "r²SCAN", "program": "dft", "energy_above_hull_meV_per_atom": 0, "magnetic_order": "ferromagnetic", "kind_of_order_is_decided_in_this_method": false}, "notes_on_the_results": {"notes": ["The free electrons' plasma energy is 3.34 eV (2.8 across c and 4.2 along c). The plasmon is given for light polarised along c, where the crystal conducts best. That polarisation's ε₁ first rises through zero at 2.89 eV, but with an ε₂ of 9.5 that is too damped to count as a plasmon. The lowest zero that is sharp, or has little loss, is the plasmon at 11.42 eV.", "For light polarised along c, the ε₂ of the transitions between bands is already over 1 at 0.3 eV, the lowest energy that is looked at, so no onset is given. A clear window, in which it stays under 1 just above the plasmon, is looked for only where the plasmon lies under 5 eV.", "At 633 nm, depending on the polarisation, it reflects 66% across c and 59% along c, a contrast of 7 points.", "The absorption of a small sphere of it in water has no strong, clear peak between 0.5 and 5 eV, but rises to 92 μm² per μm³ by 5 eV. The sphere's plasmon needs ε₁ near −3.5 and a small ε₂.", "From 2.90 eV to 3.16 eV, ε₁ is negative for one polarisation and positive for another. But to count as hyperbolic it has to be larger in size than ε₂ in both, and no such range is 0.05 eV wide. Within that stretch it comes nearest at 3.08 eV, where ε is −1.0 + 8.4i across c and 0.88 + 11i along c.", "The remaining notes are on the crystal's structure and ground state.", "The magnetic order is undecided, since the lowest states are too close to rank with confidence."]}, "run_times": {"this_property": ["r²SCAN single point with independent-particle optics (9 atoms, 588 k-points, 108 empty bands, spin-polarised): 84 min on 4 vCPUs (AMD EPYC)."]}}